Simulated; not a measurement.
{"formula": "Mg4CuAu2", "space_group": "R-3m", "property": "optical response and colour of a metal", "method": {"name": "r²SCAN", "program": "dft", "known_error": "In our tests on 21 metals, its reflectance near 633 nm missed the measured one by 4 percentage points in the median, but by 19 to 28 in copper, TiN and AuAl₂, and in an earlier test by 38 in VN."}, "notes": ["The spectrum is that of independent particles, without local fields or spin–orbit coupling. The free electrons' damping isn't calculated, but taken as 0.1 eV. The transitions between bands are smeared by 0.1 eV, and their lifetimes, which would smooth peaks and dips, are left out.", "A reflectance is a flat surface's at normal incidence, and the colour is that of its mirror reflection in daylight. They and ε are means over polarisations. The film is free-standing and has that mean ε, and the sunlight is AM1.5G. The sphere is far smaller than the wavelength, and a value for a range is a mean over photon energy. The dip is the lowest clear local minimum from 390 to 750 nm, and its place is only rough.", "r²SCAN puts the filled d bands of Au too high, so any transitions from them begin too low, in a true metal by some tenths of an eV.", "The lowest plasmon is taken as the first energy at which ε₁ rises through zero with an ε₂ under 2, or under 5 if that zero is sharp. The strongest peak of energy loss can lie far higher. Over 8 eV ε₁ often grazes zero, so the plasmon can be many eV wide, and another zero could have counted. Its energy hasn't been tested against measurement."], "values": {"unscreened_plasma_energy_of_free_electrons_eV": 6.06, "least_unscreened_plasma_energy_over_polarisations_eV": 5.05, "polarisation_of_plasmon_and_onset": "across c", "lowest_plasmon_eV": 9.6, "interband_onset_eV": null, "reflectance_percent": {"450 nm": 71, "550 nm": 66, "633 nm": 73, "650 nm": 75}, "permittivity_at_633_nm": {"ε1": -14, "ε2": 13}, "dip_in_reflectance": {"wavelength_nm": 500, "reflectance_percent": 63}, "interband_ε2": {"0.5 eV": 53, "0.75 eV": 63, "1 eV": 61, "1.25 eV": 37, "1.5 eV": 20, "2 eV": 12, "3 eV": 7.1, "5 eV": 3.5}, "plasmonic_quality_−ε1/ε2_at_633_nm": 1.1, "colour_CIELAB": {"L*": 85, "a*": 6, "b*": -2, "C*": 6}, "sunlight_absorbed_by_an_opaque_piece_percent": 24, "daylight_through_a_10_nm_film_percent": 29, "width_of_hyperbolic_range_eV": 0.0, "absorption_of_a_small_sphere_in_water_um2_per_um3": {"400 to 700 nm": 16, "700 to 1350 nm": 2.5}, "mean_interband_ε2_from_800_to_2500_nm": 48}, "structure": {"cell": {"a": 4.536, "c": 21.72}, "sites": [["Mg", "6c", 0, 0, 0.127], ["Mg", "6c", 0, 0, 0.3791], ["Cu", "3a", 0, 0, 0], ["Au", "6c", 0, 0, 0.2534]], "relaxed_in": "r²SCAN", "starting_structure": "a calculated one from the Alexandria database"}, "ground_state": {"method": "r²SCAN", "program": "dft", "energy_above_hull_meV_per_atom": 25, "magnetic_order": "none"}, "notes_on_the_results": {"notes": ["The free electrons' plasma energy is 6.06 eV (6.5 across c and 5.0 along c). The plasmon is given for light polarised across c, where the crystal conducts best. With the transitions between bands, the lowest plasmon lies at 9.60 eV, where that polarisation's ε₁ rises through zero and ε₂, with the free electrons' part, is 1.3.", "Up to 8 eV, the mean ε₂ of the transitions between bands has local peaks of 73 at 0.9 eV and 3.7 at 4.8 eV. For light polarised across c, the ε₂ of the transitions between bands is already over 1 at 0.3 eV, the lowest energy that is looked at, so no onset is given. A clear window, in which it stays under 1 just above the plasmon, is looked for only where the plasmon lies under 5 eV.", "Between 0.5 and 5 eV, a small sphere of it in water absorbs with its most prominent peak at 4.13 eV, where its cross-section for each volume is 157 μm² per μm³ and ε is −3.6 + 2.8i for the polarisation that absorbs most. The sphere's plasmon needs ε₁ near −3.5 and a small ε₂."]}, "run_times": {"this_property": ["r²SCAN single point with independent-particle optics (7 atoms, 500 k-points, 89 bands, k·p interpolation between the k-points): 50 s on 4 vCPUs (AMD EPYC)."]}}